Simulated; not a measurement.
{"formula": "IrPd3Pt12", "space_group": "P4/mmm", "property": "Mössbauer parameters", "of": {"nucleus": "193Ir"}, "method": {"name": "r²SCAN", "program": "dft", "known_error": "These runs use's own PAW data, which differ from the ground state's."}, "notes": ["Spin–orbit coupling is left out, which can move the gradients at and beside Ir and Pt. In our tests it moved some heavy elements' by next to nothing, and Bi's in Bi₂Se₃ by over half."], "values": {"sites": {"Ir": {"isomer_shift_mm_per_s": -0.68, "quadrupole_splitting_mm_per_s": 0.34, "Vzz_1e21_V_per_m2": 2.21, "asymmetry": 0, "Vzz_axis": "along c"}}}, "structure": {"cell": {"a": 3.926, "c": 15.697}, "sites": [["Ir", "1a", 0, 0, 0], ["Pd", "1b", 0, 0, 0.5], ["Pd", "2g", 0, 0, 0.2476], ["Pt", "1c", 0.5, 0.5, 0], ["Pt", "1d", 0.5, 0.5, 0.5], ["Pt", "2h", 0.5, 0.5, 0.2501], ["Pt", "4i", 0, 0.5, 0.1231], ["Pt", "4i", 0, 0.5, 0.3745]], "relaxed_in": "r²SCAN", "starting_structure": "a calculated one from the Alexandria database"}, "ground_state": {"method": "r²SCAN", "program": "dft", "energy_above_hull_meV_per_atom": 21, "magnetic_order": "none"}, "notes_on_the_results": {"notes": ["The parameters are for atoms at rest. Velocities are for the γ ray of 73 keV. The splitting has the sign of eQVzz, for the ground level's tabulated quadrupole moment Q of +751 mb (Stone, IAEA, INDC(NDS)-0833, 2021).", "At Ir, a coarser mesh of k-points changes the quadrupole splitting by 0.03 mm/s.", "By Löwdin's projections in the DFT code, Ir's d orbitals hold 7.88 electrons, and dxy + dx²−y² − (dxz + dyz)/2 − dz² is +0.05, with z along the axis of Vzz. These counts move charge from anions to cations, so they compare only between sites with like neighbours, and to about 0.03 electron. A positive imbalance makes Vzz more positive, but uneven p orbitals, which aren't counted, often outweigh it.", "The isomer shift is against Ir metal, from the density at the nucleus by a straight line that is fitted to the measured shifts of 7 sites. So few sites make the known error itself unsure, and five of them are complex ions, which we calculated in salts of our own choice."]}, "run_times": {"this_property": ["r²SCAN single point with electric field gradients (16 atoms, 768 k-points): 74 s on 4 vCPUs (Intel Xeon).", "r²SCAN single point with electric field gradients on a coarser k-mesh as a check (16 atoms, 392 k-points): 53 s on 4 vCPUs (Intel Xeon).", "r²SCAN single point (16 atoms, 864 k-points): 19 s on 16 vCPUs (AMD EPYC).", "Together these used 14 vCPU-minutes."]}}